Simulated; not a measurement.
{"formula": "SrAgBiSe3", "space_group": "P2_1/m", "property": "band gap", "method": {"name": "HSE06, without phonons or spin–orbit coupling, but for the values that name the coupling", "program": "dft", "known_error": "In our tests on 56 compounds of Tl, Pb or Bi, HSE06 without spin–orbit coupling missed the measured gap by 0.5 eV on average, and was usually too wide."}, "notes": ["The change that spin–orbit coupling makes to the gap is from HSE06 made self-consistent with it.", "The gap with the coupling is the one to compare with measurement.", "In our tests on 16 gaps under 4 eV, HSE06 with the coupling was 0.2 eV narrower than measured on average, and it can be 1 eV narrower in an ionic crystal.", "Coordinates of k are in the reciprocal axes of the conventional cell."], "values": {"band_gap_eV": 1.59, "gap_type": "indirect", "valence_top_at": "Γ", "conduction_bottom_at": "zone-boundary point k = (0.5, 0, −0.5)", "least_direct_gap_eV": 1.66, "least_direct_gap_at": "zone-boundary point k = (0.5, 0, −0.5)", "band_gap_with_spin_orbit_eV": 0.95, "least_direct_gap_with_spin_orbit_eV": 1.03}, "structure": {"cell": {"a": 8.529, "b": 4.209, "c": 9.273, "beta": 103.56}, "sites": [["Ag", "2e", 0.0853, 0.25, 0.0844], ["Sr", "2e", 0.1922, 0.25, 0.746], ["Bi", "2e", 0.6749, 0.25, 0.6599], ["Se", "2e", 0.0954, 0.25, 0.3795], ["Se", "2e", 0.5682, 0.25, 0.34], ["Se", "2e", 0.7475, 0.25, 0.9915]], "relaxed_in": "r²SCAN+rVV10", "starting_structure": "a calculated one from the Alexandria database"}, "ground_state": {"method": "r²SCAN+rVV10", "program": "dft", "energy_above_hull_meV_per_atom": 31, "band_gap_eV": 1.19, "band_gap_with_spin_orbit_eV": 0.6, "magnetic_order": "none"}, "run_times": {"this_property": ["HSE06 single point with band energies, 2 runs (12 atoms, bands at 2 k-points): 12 s (12 k-points) and 33 s (48 k-points) on 16 vCPUs (AMD EPYC).", "HSE06+SOC single point with band energies (12 atoms, 12 k-points, bands at 2 k-points): 54 s on 32 vCPUs (AMD EPYC).", "Together these used 41 vCPU-minutes."]}}